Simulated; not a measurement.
{"formula": "Mo3C2", "space_group": "R-3c", "property": "relaxed structure and formation energy", "method": {"name": "r²SCAN", "program": "dft", "known_error": "On alloys and other crystals with few anions or none in our tests, it missed measured formation enthalpies by 0.05 eV per atom and volumes by 1.5% on average. Its competing phases and elements may have used any of our builds. Put on one zero, their energies agreed within 0.13 meV per atom in nine of ten, but about one magnetic run in fifty ended in another state."}, "notes": ["A learned potential took the relaxation's first steps, and DFT finished it. No distortion of lower symmetry was looked for, except any that an order of spins or orbitals brings, so the crystal may be unstable against one.", "The hull is built from a list of measured and predicted phases of these elements, in the same method. Most of those were relaxed by a learned potential and then loosely by DFT, which in a few left the potential's cell as it was.", "In our tests the cohesive energies of 22 transition metals missed by 0.4 eV per atom on average, and a compound carries its elements' errors in proportion.", "The states at the Fermi level are averaged over about 0.1 eV.", "The formation energy is relative to bcc Mo and graphite."], "values": {"formation_energy_eV_per_atom": -0.068, "energy_above_hull_meV_per_atom": 75, "cohesive_energy_eV_per_atom": 6.49, "band_gap_eV": 0.0, "states_at_fermi_level_per_eV_per_atom": 0.75, "unenhanced_sommerfeld_coefficient_mJ_per_K2_per_mol_of_atoms": 1.78, "density_g_per_cm3": 8.86, "volume_Å3_per_atom": 11.69, "magnetic_order": "none", "dimensions_of_bonding": 3, "is_polar": false, "nearest_neighbours_Å": {"Mo–C": 2.1}, "neighbours": {"Mo": "4 C (2 at 2.10 and 2 at 2.16 Å) and 12 Mo (2 at 2.88, 6 at 3.03 and 4 at 3.08 Å)", "C": "6 Mo (3 at 2.10 and 3 at 2.16 Å)"}, "lowest_mixture_of_other_formulas": [{"formula": "Mo2C", "space_group": "Pbcn", "share_of_atoms": 0.6, "formation_energy_eV_per_atom": -0.132, "structure_is_from": "the Materials Project"}, {"formula": "MoC", "space_group": "P-6m2", "share_of_atoms": 0.4, "formation_energy_eV_per_atom": -0.159, "structure_is_from": "the Materials Project"}], "energy_above_that_mixture_meV_per_atom": 75}, "measured": ["Measured on Mo3C2 (complex hexagonal, P63/mmc): band gap 0 eV (a metal, no gap).", "Measured on Mo3C2 (phase not stated): band gap 0 eV (metallic, no gap).", "Measured on Mo3C2 (phase not stated): formation enthalpy -64 kJ/mol.", "Measured on Mo3C2 (phase not stated): formation enthalpy -64 kJ/mol, or -0.133 eV/atom."], "structure": {"cell": {"a": 5.161, "c": 15.201}, "sites": [["Mo", "18e", 0.3226, 0, 0.25], ["C", "12c", 0, 0, 0.1595]], "relaxed_in": "r²SCAN", "before_relaxation": {"source": "a calculated one from the Alexandria database", "space_group": "R-3c", "cell": {"a": 5.195, "c": 15.242}, "sites": [["Mo", "18e", 0.3228, 0, 0.25], ["C", "12c", 0, 0, 0.1598]]}}, "notes_on_the_results": {"notes": ["Through its 4 C, Mo shares edges with 4 Mo, and corners with 12 Mo (Mo–C–Mo 92 to 174°).", "Another structure of this formula, one built by analogy with a form of Cr₃C₂, in space group Cmcm, lies 42 meV per atom above the crystal.", "No lower state came from starting with parallel or opposed spins."]}, "run_times": {"relaxation_and_ground_state": ["The learned potential PET-MAD, first guess at the structure, which DFT may not use (10 atoms): 7 s on 4 vCPUs (AMD EPYC).", "r²SCAN single point, 8 runs (10 atoms): from 7 s (320 k-points, light settings) to 15 s (320 k-points, spin-polarised, light settings) on 4 vCPUs (AMD EPYC), summing to 81 s.", "r²SCAN single point, 4 runs (spin-polarised, light settings): from 7 s (10 atoms, 320 k-points) to 10 s (20 atoms, 160 k-points) on 16 vCPUs (AMD EPYC), summing to 36 s.", "r²SCAN relaxation, 2 runs (10 atoms): 8 s (7×7×7 k-mesh, 6 steps) and 11 s (800 k-points, 4 steps) on 16 vCPUs (AMD EPYC).", "r²SCAN single point with band energies (10 atoms, 432 k-points, bands at 209 k-points): 9 s on 16 vCPUs (AMD EPYC).", "Together these used 23 vCPU-minutes."]}}